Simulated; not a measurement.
{"formula": "Ce3Ni2Sn7", "space_group": "Cmmm", "property": "magnetic moments under pressure", "method": {"name": "r²SCAN, from cells of slightly less and more volume with the shape and atoms relaxed, at 0 K", "program": "dft", "known_error": "In our tests of r²SCAN on three strongly magnetic metals, the net moment's fall with pressure was within 12% of the measured one in two of them, but three times too small in YFe₂, and in 29 crystals whose d ln m/d ln V was 1 or more, another meta-GGA found no magnetic order in half, and typically differed by a factor of two in the rest."}, "notes": ["The values leave out spin–orbit coupling.", "The remaining notes are on the crystal's structure and ground state.", "r²SCAN leaves the 4f electron of trivalent Ce at the Fermi level, which can make an insulator a metal. A partly filled 4f shell has several states in r²SCAN, and a calculation can end in one that is up to 0.1 eV per atom above the lowest.", "r²SCAN can give a metal moments that are too large, or that the real one lacks, and can choose the wrong order."], "caution": "Some of these results are doubtful; see the notes after them.", "structure": {"cell": {"a": 4.601, "b": 27.496, "c": 4.581}, "sites": [["Ce", "2a", 0, 0, 0], ["Ce", "4j", 0, 0.3153, 0.5], ["Ni", "4i", 0, 0.1279, 0], ["Sn", "2c", 0.5, 0, 0.5], ["Sn", "4i", 0, 0.2184, 0], ["Sn", "4i", 0, 0.4105, 0], ["Sn", "4j", 0, 0.089, 0.5]], "relaxed_in": "r²SCAN", "starting_structure": "a measured one from the Crystallography Open Database"}, "values": {"log_moment_slope_with_log_volume": null, "hydrostatic_bulk_modulus_GPa": 72.5}, "ground_state": {"method": "r²SCAN", "program": "dft", "energy_above_hull_meV_per_atom": 0, "magnetic_order": "ferrimagnetic", "kind_of_order_is_decided_in_this_method": false}, "notes_on_the_results": {"notes": ["With 2% less and more volume (steps of 0.02 in ln V), and the shape and atoms relaxed, in the same magnetic order, the pressure changes by +1.55 and −1.35 GPa, which is a bulk modulus of 72.5 GPa. Each 1% of volume changes a by 0.27%, b by 0.32% and c by 0.41%.", "The integral of the spin density's size, which is 0.28 μB per atom, changes by −3.76% when squeezed and by +1.22% when stretched, but some spins turn over, so no slope is given.", "Its elastic constants didn't settle whether the structure is mechanically stable, and these results are for it with its symmetry kept.", "The remaining notes are on the crystal's structure and ground state.", "The magnetic order is undecided, since the lowest states are too close to rank with confidence.", "A further run with spin–orbit coupling ended with markedly other moments than the ground state's, which may or may not be the coupling's doing."]}, "run_times": {"this_property": ["r²SCAN relaxation in a fixed cell, 7 runs (12 atoms, 324 k-points, spin-polarised, 4 steps): 6.0 to 42 min each on 16 vCPUs, summing to 2.1 h.", "r²SCAN relaxation in a fixed cell (12 atoms, 324 k-points, spin-polarised, 4 steps): 36 min on 32 vCPUs (AMD EPYC).", "r²SCAN relaxation in a fixed cell, with its SCF unconverged, 3 runs (12 atoms, 324 k-points, spin-polarised): 7.4 to 15 min each on 16 vCPUs (AMD EPYC), summing to 29 min.", "Together these used 60 vCPU-hours."]}}